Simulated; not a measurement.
{"formula": "Ca6Sb2AsP", "space_group": "P2_1/c", "property": "band gap under pressure", "method": {"name": "r²SCAN+rVV10, from cells of slightly less and more volume with the shape and atoms relaxed, at 0 K", "program": "dft", "known_error": "In our tests of r²SCAN on nine mostly stiff crystals without moments, the gap's dE/d ln V was on average 1.0 eV from the measured one and its dE/dP 7 meV per GPa, though a soft crystal's error per GPa can be many times that."}, "notes": ["The slopes leave out spin–orbit coupling, which can change them.", "The remaining notes are on the crystal's structure and ground state.", "The gap in r²SCAN+rVV10 is typically 20 to 30% too narrow, by our tests."], "caution": "Some of these results are doubtful; see the notes after them.", "structure": {"cell": {"a": 7.446, "b": 7.862, "c": 12.933, "beta": 125.13}, "sites": [["Ca", "4e", 0.1357, 0.1926, 0.4413], ["Ca", "4e", 0.251, 0.6976, 0.4402], ["Ca", "4e", 0.3712, 0.0525, 0.2526], ["Sb", "4e", 0.2296, 0.0696, 0.7498], ["As", "2a", 0, 0, 0], ["P", "2d", 0.5, 0, 0.5]], "relaxed_in": "r²SCAN+rVV10", "starting_structure": "a calculated one from the Alexandria database"}, "values": {"gap_slope_with_pressure_meV_per_GPa": -10.1, "gap_slope_with_log_volume_eV": 0.41, "least_direct_gap_slope_with_log_volume_eV": 0.41, "hydrostatic_bulk_modulus_GPa": 41.0}, "ground_state": {"method": "r²SCAN+rVV10", "program": "dft", "energy_above_hull_meV_per_atom": 13, "band_gap_eV": 1.44, "band_gap_with_spin_orbit_eV": 1.37, "magnetic_order": "none"}, "notes_on_the_results": {"notes": ["With 2% less and more volume (steps of 0.02 in ln V), and the shape and atoms relaxed, the pressure changes by +0.85 and −0.79 GPa, which is a bulk modulus of 41.0 GPa. Each 1% of volume changes a by 0.38%, b by 0.23% and c by 0.39%, and the angles too.", "The r²SCAN+rVV10 gap changes by −9 meV when squeezed and by +8 meV when stretched, so dE/d ln V is 0.41 eV and dE/dP is −10.1 meV per GPa.", "The gap stays direct, so the least direct gap has nearly the same slope.", "A slope of under 1 eV in the volume is within the method's error, so even its sign is unsure."]}, "run_times": {"this_property": ["r²SCAN+rVV10 relaxation in a fixed cell, 9 runs (20 atoms, 72 k-points): from 16 s (1 step) to 49 s (4 steps) on 16 vCPUs (AMD EPYC), summing to 4.8 min.", "r²SCAN+rVV10 single point with band energies, 3 runs (20 atoms, 18 k-points): from 14 s to 22 s (both of those: bands at 38 k-points) on 16 vCPUs (AMD EPYC), summing to 55 s.", "Together these used 91 vCPU-minutes."]}}